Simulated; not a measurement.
{"formula": "TlAcGeS4", "space_group": "P2_1/m", "property": "spin–orbit splittings at the band edges", "method": {"name": "r²SCAN with spin–orbit coupling", "program": "dft", "known_error": "In our tests on 11 semiconductors with no atom heavier than tellurium, r²SCAN's split-off energies were typically 5% under the measured ones (in Carrier and Wei, arXiv:cond-mat/0403409), while its gaps are usually too narrow, and its spin splittings have had only one test against measurement (Sakano et al., arXiv:1205.3005)."}, "notes": ["The bands, and so the gap, were made self-consistent with spin–orbit coupling, with no atom moved.", "The crystal has an inversion, which with time reversal keeps every level twofold, so no band's spins are split.", "Coordinates of k are in the reciprocal axes of the conventional cell.", "The remaining notes are on the crystal's structure and ground state.", "The gap in r²SCAN+rVV10 is typically 20 to 30% too narrow, by our tests."], "values": {"r²SCAN_gap_without_the_coupling_eV": 2.41, "r²SCAN_gap_with_the_coupling_eV": 2.33, "valence_top_at": "zone-boundary point k = (0, 0, 0.5)", "conduction_bottom_at": "zone-boundary point k = (0.5, 0, −0.5)", "valence_spin_splitting_meV": 0, "valence_spin_splitting_coefficient_α_eV_Å": 0, "conduction_spin_splitting_meV": 0, "conduction_spin_splitting_coefficient_α_eV_Å": 0}, "structure": {"cell": {"a": 6.828, "b": 6.67, "c": 8.609, "beta": 107.24}, "sites": [["Tl", "2e", 0.2291, 0.25, 0.4321], ["Ac", "2e", 0.2598, 0.25, 0.942], ["Ge", "2e", 0.7079, 0.25, 0.8], ["S", "2e", 0.8868, 0.25, 0.0649], ["S", "2e", 0.9036, 0.25, 0.6403], ["S", "4f", 0.5032, 0.0083, 0.2383]], "relaxed_in": "r²SCAN+rVV10", "starting_structure": "a calculated one from the Alexandria database"}, "ground_state": {"method": "r²SCAN+rVV10", "program": "dft", "energy_above_hull_meV_per_atom": 0, "magnetic_order": "none"}, "notes_on_the_results": {"notes": ["Without the coupling, neither edge is a threefold level that lies clear of the other bands, so no split-off energy is given."]}, "run_times": {"this_property": ["r²SCAN single point, 2 runs (14 atoms): 23 s (24 k-points) and 55 s (96 k-points) on 4 vCPUs (Intel Xeon).", "r²SCAN single point with band energies, 2 runs (14 atoms, 24 k-points): 11 s (bands at 85 k-points) and 15 s (bands at 40 k-points) on 16 vCPUs.", "r²SCAN+SOC single point with band energies (14 atoms, 24 k-points, with a search for the band edges over many further k-points): 8.9 min on 16 vCPUs (Intel Xeon).", "Together these used 2.6 vCPU-hours."]}}